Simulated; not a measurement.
{"formula": "ScV3B8", "space_group": "P6/mmm", "property": "plasma frequency and Fermi velocity", "method": {"name": "r²SCAN", "program": "The DFT code and BoltzTraP2 26.3.1", "known_error": "In our tests on 28 metals, its plasma frequencies missed the measured ones by 13% in the median and were mostly too high, most of all in the magnets Fe and FeSn, at 1.7 and 2.6 times the measured."}, "notes": ["BoltzTraP2 interpolated the bands from 208 irreducible k-points. The sums over the Fermi surface are at 300 K, without spin–orbit coupling. The plasma frequency is Drude's, unscreened. All electrons are taken to have one mean free path λ, which isn't calculated. Correlations that make electrons heavier are left out."], "values": {"plasma_frequency_eV": 4.29, "rms_fermi_velocity_1e5_m_per_s": 4.55, "resistivity_times_mean_free_path_1e-16_ohm_m2": 12.7, "lowest_plasma_frequency_eV": 3.5, "highest_plasma_frequency_eV": 4.64, "resistivity_times_mean_free_path_along_best_axis_1e-16_ohm_m2": 10.5, "resistivity_times_mean_free_path_along_worst_axis_1e-16_ohm_m2": 21.2}, "structure": {"cell": {"a": 3.011, "c": 12.604}, "sites": [["Sc", "1a", 0, 0, 0], ["V", "1b", 0, 0, 0.5], ["V", "2e", 0, 0, 0.2643], ["B", "4h", "1/3", "2/3", 0.1414], ["B", "4h", "1/3", "2/3", 0.3809]], "relaxed_in": "r²SCAN", "starting_structure": "a calculated one, made by putting other elements into a structure from the Materials Project or the Crystallography Open Database and relaxing it with the learned potential PET-OMat"}, "ground_state": {"method": "r²SCAN", "program": "dft", "energy_above_hull_meV_per_atom": 0, "magnetic_order": "none"}, "notes_on_the_results": {"notes": ["The plasma frequency is 4.64 eV in the ab plane and 3.50 along c, with a root mean square of 4.29. On their own k-mesh, these sums have 0.28 states per eV and atom at the Fermi level.", "The resistivity times λ is 10.5 × 10⁻¹⁶ Ω m² in the ab plane and 21.2 along c, with a harmonic mean of 12.7."]}, "run_times": {"this_property": ["r²SCAN single point with band energies (12 atoms, 676 k-points, bands at 81 k-points): 13 s on 4 vCPUs (AMD EPYC).", "r²SCAN single point with band energies, 2 runs (12 atoms, 676 k-points): 8 s (bands at 208 k-points) and 8 s (bands at 320 k-points) on 16 vCPUs (AMD EPYC).", "BoltzTraP2, band interpolation and Boltzmann transport, 2 runs (12 atoms): 6 s (7 bands, 81 irreducible k-points) and 7 s (8 bands, 208 irreducible k-points) on 4 vCPUs (AMD EPYC).", "Together these used 6.0 vCPU-minutes."]}}